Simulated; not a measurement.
{"material": "amorphous Mg₀.₅Si₀.₅O₀.₉₁N₀.₃₉ on 4H-SiC", "family": "amorphous insulators on GaN and silicon carbide", "design": {"channel": "4H-SiC", "host": "Si", "guest": "Mg", "share": 0.5, "nitrogen": 0.3}, "what": "one periodic stack of amorphous Mg₀.₅Si₀.₅O₀.₉₁N₀.₃₉ and 4H-SiC(0001), with two interfaces", "formula": "Mg26C120H24N24O54Si146", "method": "Quenched from the melt with the learned potential PET-MAD, and partly relaxed in r²SCAN with the channel's inner planes held. The barriers use this stack's line-up, HSE06 edges for the channel, and dielectric-dependent PBE0 edges for the vibrating glass. The channel is two mirrored halves, whose backs are capped with hydrogen and face each other across a gap.", "check_against_measurements": {"summary": "Barriers for holes were compared with 18 photoemission values from three groups, mostly of simple oxides on GaN. A change of insulator within one group's values was 0.63 eV off, against 1.03 eV for predicting no change, but among the metal oxides alone it was hardly better than predicting no change. Barriers for electrons failed the same check (1.6 eV off, no better than no change), and oxynitrides, the interface's own dipole and the other properties are unchecked.", "properties": {"barrier for holes": {"bar": "missed, with an error in a change of 0.63 eV, where 0.5 was allowed and predicting no change gives 1.03", "least_change_taken_as_resolved": "0.65 eV"}}, "failed": {"barrier for electrons": "an error in a change of 1.63 eV, against a bar of 0.50 and 1.60 for predicting no change"}}, "known_limit": "Against 12 measured cases on GaN and SiC, ten of this method's conduction edges were within about 0.8 eV, as often high as low. MgO's was about 3 eV too low, and that of an oxide of Al and Ti 1.5 eV too high. So a change in the barrier for electrons between insulators was no better than predicting none.", "caveats": ["By our own rule, a cell is partly crystallised if its cations' strongest Bragg peak is over half a perfect crystal's. Glassy ones have 0.15 to 0.4 of it, and some lie between.", "The hybrid's gaps of these glasses can miss those of real films by about 2 eV either way. Silica's is 9.9 eV against a measured 8.9 (Afanas'ev and Stesmans, 2000), and MgO's barriers on GaN are 2.3 eV for holes and 0.1 for electrons, against a measured 1.2 and 2.8 (Supardan and colleagues, 2019)."], "why_null": "On GaN, this method put the conduction edge about 3 eV too low for MgO, and 1.5 eV too high for an oxide of Al and Ti, so it gives no barrier for electrons for insulators like those.", "against_photoemission": "This very pair wasn't compared. In the check's SiO₂ on 4H-SiC, the insulator's conduction edge over the channel's valence edge is 0.13 eV above one group's measured value, and the barrier for holes is 0.88 eV above one group's measured value. Nitrogen moves the valence edge, and this design may miss by another amount.", "quench_ps": 13.8, "partly_crystallised": false, "strongest_bragg_peak_of_the_cations": 0.179, "barriers_ev": {"electrons": null, "holes": 1.495}, "r2scan_gap_at_one_k_point_ev": 1.816, "largest_force_left_ev_angstrom": 0.037, "structure_from_learned_potential": {"lattice_angstrom": [[9.228, 5.328, 0.0], [-9.228, 5.328, 0.0], [0.0, 0.0, 45.409]], "sites_fractional": [["Si", 0.0014, 0.5006, 0.6051], ["Si", 0.1666, 0.8413, 0.6055], ["Si", 0.0002, 0.0088, 0.6028], ["Si", 0.1634, 0.3354, 0.6013], ["Si", 0.3334, 0.6721, 0.6028], ["Si", 0.33, 0.1731, 0.6048], ["Si", 0.4972, 0.51, 0.6036], ["Si", 0.6725, 0.84, 0.6033], ["Si", 0.5005, 0.0077, 0.6054], ["Si", 0.6642, 0.3437, 0.6049], ["Si", 0.8331, 0.6674, 0.6038], ["Si", 0.8319, 0.1709, 0.6035], ["C", 0.1655, 0.6721, 0.5912], ["C", 0.3333, 0.0054, 0.591], ["C", 0.1663, 0.1702, 0.5882], ["C", 0.3309, 0.5047, 0.589], ["C", 0.5022, 0.8395, 0.5907], ["C", 0.4982, 0.3409, 0.5909], ["C", 0.6683, 0.6703, 0.5898], ["C", 0.8343, 0.0061, 0.5889], ["C", 0.6651, 0.1749, 0.5908], ["C", 0.8348, 0.5029, 0.5906], ["C", 0.9983, 0.8374, 0.5912], ["C", 0.998, 0.3365, 0.5891], ["Si", 0.1663, 0.6677, 0.5487], ["Si", 0.3333, 0.0008, 0.5488], ["Si", 0.1666, 0.1669, 0.5475], ["Si", 0.3331, 0.5007, 0.5476], ["Si", 0.5004, 0.8348, 0.5485], ["Si", 0.4996, 0.3344, 0.5486], ["Si", 0.6671, 0.6671, 0.5481], ["Si", 0.8337, 0.0012, 0.5478], ["Si", 0.6661, 0.1684, 0.5487], ["Si", 0.8334, 0.4999, 0.5484], ["Si", 0.9997, 0.834, 0.5485], ["Si", 0.9993, 0.3337, 0.5478], ["C", 0.1667, 0.5, 0.5343], ["C", 0.3333, 0.8333, 0.5343], ["C", 0.1667, 1.0, 0.5343], ["C", 0.3333, 0.3333, 0.5343], ["C", 0.5, 0.6667, 0.5343], ["C", 0.5, 0.1667, 0.5343], ["C", 0.6667, 0.5, 0.5343], ["C", 0.8333, 0.8333, 0.5343], ["C", 0.6667, 1.0, 0.5343], ["C", 0.8333, 0.3333, 0.5343], ["C", 0.0, 0.6667, 0.5343], ["C", 0.0, 0.1667, 0.5343], ["Si", 0.1667, 0.5, 0.4926], ["Si", 0.3333, 0.8333, 0.4926], ["Si", 0.1667, 1.0, 0.4926], ["Si", 0.3333, 0.3333, 0.4926], ["Si", 0.5, 0.6667, 0.4926], ["Si", 0.5, 0.1667, 0.4926], ["Si", 0.6667, 0.5, 0.4926], ["Si", 0.8333, 0.8333, 0.4926], ["Si", 0.6667, 1.0, 0.4926], ["Si", 0.8333, 0.3333, 0.4926], ["Si", 0.0, 0.6667, 0.4926], ["Si", 0.0, 0.1667, 0.4926], ["C", 0.1667, 0.6667, 0.4787], ["C", 0.3333, 0.0, 0.4787], ["C", 0.1667, 0.1667, 0.4787], ["C", 0.3333, 0.5, 0.4787], ["C", 0.5, 0.8333, 0.4787], ["C", 0.5, 0.3333, 0.4787], ["C", 0.6667, 0.6667, 0.4787], ["C", 0.8333, 0.0, 0.4787], ["C", 0.6667, 0.1667, 0.4787], ["C", 0.8333, 0.5, 0.4787], ["C", 0.0, 0.8333, 0.4787], ["C", 0.0, 0.3333, 0.4787], ["Si", 0.1667, 0.6667, 0.4371], ["Si", 0.3333, 0.0, 0.4371], ["Si", 0.1667, 0.1667, 0.4371], ["Si", 0.3333, 0.5, 0.4371], ["Si", 0.5, 0.8333, 0.4371], ["Si", 0.5, 0.3333, 0.4371], ["Si", 0.6667, 0.6667, 0.4371], ["Si", 0.8333, 0.0, 0.4371], ["Si", 0.6667, 0.1667, 0.4371], ["Si", 0.8333, 0.5, 0.4371], ["Si", 0.0, 0.8333, 0.4371], ["Si", 0.0, 0.3333, 0.4371], ["C", 1.0, 0.5, 0.4234], ["C", 0.1667, 0.8333, 0.4234], ["C", 0.0, 0.0, 0.4234], ["C", 0.1667, 0.3333, 0.4234], ["C", 0.3333, 0.6667, 0.4234], ["C", 0.3333, 0.1667, 0.4234], ["C", 0.5, 0.5, 0.4234], ["C", 0.6667, 0.8333, 0.4234], ["C", 0.5, 1.0, 0.4234], ["C", 0.6667, 0.3333, 0.4234], ["C", 0.8333, 0.6667, 0.4234], ["C", 0.8333, 0.1667, 0.4234], ["Si", 1.0, 0.5, 0.3817], ["Si", 0.1667, 0.8333, 0.3817], ["Si", 0.0, 0.0, 0.3817], ["Si", 0.1667, 0.3333, 0.3817], ["Si", 0.3333, 0.6667, 0.3817], ["Si", 0.3333, 0.1667, 0.3817], ["Si", 0.5, 0.5, 0.3817], ["Si", 0.6667, 0.8333, 0.3817], ["Si", 0.5, 1.0, 0.3817], ["Si", 0.6667, 0.3333, 0.3817], ["Si", 0.8333, 0.6667, 0.3817], ["Si", 0.8333, 0.1667, 0.3817], ["C", 0.1667, 0.6667, 0.3678], ["C", 0.3333, 0.0, 0.3678], ["C", 0.1667, 0.1667, 0.3678], ["C", 0.3333, 0.5, 0.3678], ["C", 0.5, 0.8333, 0.3678], ["C", 0.5, 0.3333, 0.3678], ["C", 0.6667, 0.6667, 0.3678], ["C", 0.8333, 0.0, 0.3678], ["C", 0.6667, 0.1667, 0.3678], ["C", 0.8333, 0.5, 0.3678], ["C", 0.0, 0.8333, 0.3678], ["C", 0.0, 0.3333, 0.3678], ["H", 0.1667, 0.6667, 0.3443], ["H", 0.3333, 0.0, 0.3443], ["H", 0.1667, 0.1667, 0.3443], ["H", 0.3333, 0.5, 0.3443], ["H", 0.5, 0.8333, 0.3443], ["H", 0.5, 0.3333, 0.3443], ["H", 0.6667, 0.6667, 0.3443], ["H", 0.8333, 0.0, 0.3443], ["H", 0.6667, 0.1667, 0.3443], ["H", 0.8333, 0.5, 0.3443], ["H", 0.0, 0.8333, 0.3443], ["H", 0.0, 0.3333, 0.3443], ["Si", 0.997, 0.4954, 0.998], ["Si", 0.1645, 0.8317, 0.9984], ["Si", 0.0055, 0.005, 0.9986], ["Si", 0.1679, 0.3326, 0.9999], ["Si", 0.3294, 0.6623, 0.0012], ["Si", 0.3337, 0.1684, 0.0022], ["Si", 0.4979, 0.5018, 0.0005], ["Si", 0.6702, 0.8348, 0.0008], ["Si", 0.4981, 0.0025, 0.0015], ["Si", 0.6637, 0.3323, 1.0], ["Si", 0.8276, 0.6664, 0.0008], ["Si", 0.8332, 0.1647, 0.0001], ["C", 0.1635, 0.665, 0.0128], ["C", 0.3295, 0.9975, 0.0146], ["C", 0.1668, 0.1678, 0.0146], ["C", 0.3313, 0.4988, 0.0146], ["C", 0.4995, 0.8331, 0.0124], ["C", 0.5, 0.3362, 0.0147], ["C", 0.6646, 0.6669, 0.0147], ["C", 0.8354, 0.9991, 0.0138], ["C", 0.6663, 0.1663, 0.0143], ["C", 0.8329, 0.5009, 0.0126], ["C", 0.9984, 0.8329, 0.0123], ["C", 0.0007, 0.3332, 0.0133], ["Si", 0.1656, 0.6661, 0.0551], ["Si", 0.3323, 0.9993, 0.0558], ["Si", 0.1663, 0.167, 0.0558], ["Si", 0.3326, 0.4992, 0.0559], ["Si", 0.5001, 0.8335, 0.0554], ["Si", 0.5001, 0.3341, 0.0558], ["Si", 0.6665, 0.6666, 0.056], ["Si", 0.8341, 0.9999, 0.0554], ["Si", 0.6666, 0.1668, 0.0556], ["Si", 0.8334, 0.5001, 0.055], ["Si", 0.9999, 0.8335, 0.0549], ["Si", 0.0004, 0.3336, 0.0551], ["C", 0.1667, 0.5, 0.0692], ["C", 0.3333, 0.8333, 0.0692], ["C", 0.1667, 1.0, 0.0692], ["C", 0.3333, 0.3333, 0.0692], ["C", 0.5, 0.6667, 0.0692], ["C", 0.5, 0.1667, 0.0692], ["C", 0.6667, 0.5, 0.0692], ["C", 0.8333, 0.8333, 0.0692], ["C", 0.6667, 1.0, 0.0692], ["C", 0.8333, 0.3333, 0.0692], ["C", 0.0, 0.6667, 0.0692], ["C", 0.0, 0.1667, 0.0692], ["Si", 0.1667, 0.5, 0.1109], ["Si", 0.3333, 0.8333, 0.1109], ["Si", 0.1667, 1.0, 0.1109], ["Si", 0.3333, 0.3333, 0.1109], ["Si", 0.5, 0.6667, 0.1109], ["Si", 0.5, 0.1667, 0.1109], ["Si", 0.6667, 0.5, 0.1109], ["Si", 0.8333, 0.8333, 0.1109], ["Si", 0.6667, 1.0, 0.1109], ["Si", 0.8333, 0.3333, 0.1109], ["Si", 0.0, 0.6667, 0.1109], ["Si", 0.0, 0.1667, 0.1109], ["C", 0.1667, 0.6667, 0.1248], ["C", 0.3333, 0.0, 0.1248], ["C", 0.1667, 0.1667, 0.1248], ["C", 0.3333, 0.5, 0.1248], ["C", 0.5, 0.8333, 0.1248], ["C", 0.5, 0.3333, 0.1248], ["C", 0.6667, 0.6667, 0.1248], ["C", 0.8333, 0.0, 0.1248], ["C", 0.6667, 0.1667, 0.1248], ["C", 0.8333, 0.5, 0.1248], ["C", 0.0, 0.8333, 0.1248], ["C", 0.0, 0.3333, 0.1248], ["Si", 0.1667, 0.6667, 0.1664], ["Si", 0.3333, 0.0, 0.1664], ["Si", 0.1667, 0.1667, 0.1664], ["Si", 0.3333, 0.5, 0.1664], ["Si", 0.5, 0.8333, 0.1664], ["Si", 0.5, 0.3333, 0.1664], ["Si", 0.6667, 0.6667, 0.1664], ["Si", 0.8333, 0.0, 0.1664], ["Si", 0.6667, 0.1667, 0.1664], ["Si", 0.8333, 0.5, 0.1664], ["Si", 0.0, 0.8333, 0.1664], ["Si", 0.0, 0.3333, 0.1664], ["C", 1.0, 0.5, 0.1801], ["C", 0.1667, 0.8333, 0.1801], ["C", 0.0, 0.0, 0.1801], ["C", 0.1667, 0.3333, 0.1801], ["C", 0.3333, 0.6667, 0.1801], ["C", 0.3333, 0.1667, 0.1801], ["C", 0.5, 0.5, 0.1801], ["C", 0.6667, 0.8333, 0.1801], ["C", 0.5, 1.0, 0.1801], ["C", 0.6667, 0.3333, 0.1801], ["C", 0.8333, 0.6667, 0.1801], ["C", 0.8333, 0.1667, 0.1801], ["Si", 1.0, 0.5, 0.2218], ["Si", 0.1667, 0.8333, 0.2218], ["Si", 0.0, 0.0, 0.2218], ["Si", 0.1667, 0.3333, 0.2218], ["Si", 0.3333, 0.6667, 0.2218], ["Si", 0.3333, 0.1667, 0.2218], ["Si", 0.5, 0.5, 0.2218], ["Si", 0.6667, 0.8333, 0.2218], ["Si", 0.5, 1.0, 0.2218], ["Si", 0.6667, 0.3333, 0.2218], ["Si", 0.8333, 0.6667, 0.2218], ["Si", 0.8333, 0.1667, 0.2218], ["C", 0.1667, 0.6667, 0.2357], ["C", 0.3333, 0.0, 0.2357], ["C", 0.1667, 0.1667, 0.2357], ["C", 0.3333, 0.5, 0.2357], ["C", 0.5, 0.8333, 0.2357], ["C", 0.5, 0.3333, 0.2357], ["C", 0.6667, 0.6667, 0.2357], ["C", 0.8333, 0.0, 0.2357], ["C", 0.6667, 0.1667, 0.2357], ["C", 0.8333, 0.5, 0.2357], ["C", 0.0, 0.8333, 0.2357], ["C", 0.0, 0.3333, 0.2357], ["H", 0.1667, 0.6667, 0.2592], ["H", 0.3333, 0.0, 0.2592], ["H", 0.1667, 0.1667, 0.2592], ["H", 0.3333, 0.5, 0.2592], ["H", 0.5, 0.8333, 0.2592], ["H", 0.5, 0.3333, 0.2592], ["H", 0.6667, 0.6667, 0.2592], ["H", 0.8333, 0.0, 0.2592], ["H", 0.6667, 0.1667, 0.2592], ["H", 0.8333, 0.5, 0.2592], ["H", 0.0, 0.8333, 0.2592], ["H", 0.0, 0.3333, 0.2592], ["O", 0.8008, 0.9695, 0.6972], ["Mg", 0.5128, 0.2747, 0.8531], ["Mg", 0.4422, 0.1312, 0.6663], ["N", 0.8378, 0.1051, 0.7501], ["O", 0.1059, 0.0788, 0.8592], ["O", 0.6498, 0.6788, 0.7879], ["O", 0.6917, 0.8498, 0.6387], ["Si", 0.4956, 0.174, 0.952], ["O", 0.9245, 0.3874, 0.7996], ["O", 0.2144, 0.1723, 0.9132], ["O", 0.2955, 0.9791, 0.6922], ["N", 0.3394, 0.1704, 0.9643], ["N", 0.6538, 0.6863, 0.9105], ["O", 0.4957, 0.5404, 0.6395], ["N", 0.3374, 0.0655, 0.8696], ["O", 0.5646, 0.9342, 0.7267], ["N", 0.6482, 0.3196, 0.963], ["O", 0.8388, 0.1551, 0.965], ["Mg", 0.0086, 0.8338, 0.9372], ["O", 0.1034, 0.6999, 0.6896], ["Mg", 0.973, 0.308, 0.9379], ["O", 0.1633, 0.8471, 0.6415], ["O", 0.5523, 0.679, 0.7333], ["Si", 0.4498, 0.035, 0.8901], ["Si", 0.7988, 0.2063, 0.883], ["O", 0.1627, 0.823, 0.9618], ["Mg", 0.6507, 0.1049, 0.827], ["Si", 0.441, 0.3056, 0.7326], ["Mg", 0.4551, 0.5307, 0.7681], ["N", 0.3145, 0.7246, 0.7292], ["O", 0.0137, 0.0314, 0.6395], ["N", 0.7179, 0.1691, 0.6971], ["Si", 0.8062, 0.7058, 0.7783], ["Mg", 0.928, 0.0522, 0.8731], ["Mg", 0.8197, 0.4879, 0.9425], ["O", 0.0626, 0.3551, 0.7182], ["Si", 0.4721, 0.7604, 0.717], ["Mg", 0.366, 0.9435, 0.7288], ["O", 0.0035, 0.4865, 0.6409], ["N", 0.813, 0.7437, 0.8534], ["N", 0.8093, 0.4552, 0.6909], ["Mg", 0.8627, 0.3207, 0.6655], ["O", 0.396, 0.869, 0.9011], ["N", 0.0014, 0.1848, 0.7986], ["N", 0.8712, 0.1424, 0.9064], ["Mg", 0.4927, 0.5072, 0.8875], ["O", 0.7481, 0.3357, 0.7462], ["O", 0.1073, 0.0392, 0.7473], ["Si", 0.8007, 0.4869, 0.884], ["O", 0.9207, 0.9027, 0.906], ["O", 0.3326, 0.6624, 0.6394], ["Si", 0.8335, 0.0617, 0.7857], ["N", 0.4969, 0.5329, 0.9627], ["Mg", 0.3199, 0.4381, 0.8346], ["O", 0.5088, 0.0195, 0.6415], ["Mg", 0.4102, 0.7018, 0.8848], ["O", 0.1953, 0.8471, 0.7592], ["O", 0.6842, 0.8277, 0.9636], ["Si", 0.2504, 0.1606, 0.8786], ["O", 0.982, 0.4783, 0.962], ["Si", 0.8928, 0.662, 0.835], ["Si", 0.4256, 0.6098, 0.6618], ["Mg", 0.17, 0.218, 0.7725], ["O", 0.6279, 0.4239, 0.8814], ["N", 0.3136, 0.179, 0.6421], ["O", 0.2512, 0.6428, 0.7866], ["Si", 0.208, 0.3611, 0.7068], ["Si", 0.9805, 0.2973, 0.8218], ["O", 0.1551, 0.3183, 0.6372], ["Mg", 0.1003, 0.5811, 0.8153], ["O", 0.1354, 0.4311, 0.834], ["O", 0.8228, 0.5911, 0.8008], ["N", 0.3044, 0.3419, 0.7353], ["N", 0.1906, 0.3357, 0.9605], ["Mg", 0.0024, 0.0292, 0.7121], ["O", 0.4295, 0.1895, 0.7575], ["Mg", 0.9475, 0.3477, 0.7523], ["Si", 0.7012, 0.306, 0.7118], ["Si", 0.7396, 0.0512, 0.7193], ["O", 0.5795, 0.465, 0.7429], ["O", 0.4819, 0.0126, 0.9649], ["O", 0.5116, 0.7663, 0.6815], ["Si", 0.1991, 0.6829, 0.7566], ["O", 0.6618, 0.37, 0.6422], ["Si", 0.4061, 0.2047, 0.794], ["Mg", 0.9476, 0.6205, 0.7177], ["O", 0.4717, 0.6302, 0.8511], ["Mg", 0.8432, 0.0027, 0.9378], ["O", 0.3559, 0.3236, 0.865], ["O", 0.8242, 0.165, 0.6391], ["Mg", 0.7396, 0.3778, 0.7888], ["N", 0.032, 0.0236, 0.9608], ["O", 0.9584, 0.851, 0.7863], ["O", 0.1446, 0.1989, 0.6875], ["Mg", 0.171, 0.9557, 0.838], ["O", 0.0685, 0.7451, 0.8309], ["N", 0.6754, 0.6124, 0.6864], ["Si", 0.8145, 0.7403, 0.8919], ["O", 0.0076, 0.8769, 0.6878], ["O", 0.3216, 0.6475, 0.9643], ["Mg", 0.8201, 0.8261, 0.6668], ["Mg", 0.6444, 0.766, 0.8265], ["O", 0.8223, 0.3591, 0.9], ["O", 0.8024, 0.6647, 0.9629], ["Mg", 0.1641, 0.5802, 0.6699], ["Si", 0.736, 0.5191, 0.6654], ["O", 0.3743, 0.3519, 0.7968], ["Si", 0.1429, 0.8564, 0.6772], ["O", 0.0288, 0.5704, 0.7508], ["N", 0.8852, 0.6344, 0.9062], ["N", 0.3317, 0.5319, 0.9108], ["Si", 0.1278, 0.9462, 0.7727], ["O", 0.8133, 0.6892, 0.7419], ["O", 0.611, 0.1063, 0.8734], ["N", 0.2372, 0.0591, 0.7993], ["O", 0.5206, 0.2629, 0.7057], ["N", 0.6982, 0.9622, 0.8081], ["Mg", 0.3298, 0.8197, 0.9427], ["Si", 0.6515, 0.6706, 0.9468], ["Si", 0.1635, 0.1815, 0.6518], ["Si", 0.6565, 0.6137, 0.722], ["N", 0.8574, 0.2124, 0.8488], ["O", 0.486, 0.1422, 0.9178], ["O", 0.8294, 0.655, 0.641], ["N", 0.3001, 0.5026, 0.6852], ["Si", 0.3334, 0.5075, 0.9458], ["Mg", 0.6654, 0.9958, 0.6612], ["O", 0.8631, 0.5092, 0.8505], ["Si", 0.192, 0.1725, 0.9486], ["N", 0.5564, 0.2338, 0.8124]]}, "structure_after_r2scan": {"lattice_angstrom": [[9.228, 5.328, 0.0], [-9.228, 5.328, 0.0], [0.0, 0.0, 45.409]], "sites_fractional": [["Si", 0.003, 0.4969, 0.6055], ["Si", 0.1674, 0.8371, 0.6052], ["Si", 0.0001, 0.0045, 0.6023], ["Si", 0.1637, 0.3316, 0.6012], ["Si", 0.3348, 0.6687, 0.6029], ["Si", 0.3311, 0.1694, 0.6042], ["Si", 0.4987, 0.5064, 0.603], ["Si", 0.673, 0.8365, 0.6031], ["Si", 0.5012, 0.0041, 0.605], ["Si", 0.6649, 0.3405, 0.6045], ["Si", 0.834, 0.6636, 0.6036], ["Si", 0.8331, 0.1687, 0.6037], ["C", 0.1668, 0.669, 0.5913], ["C", 0.3337, 0.0019, 0.5907], ["C", 0.1666, 0.1671, 0.5879], ["C", 0.3314, 0.5012, 0.589], ["C", 0.5028, 0.8362, 0.5906], ["C", 0.4989, 0.3376, 0.5904], ["C", 0.6695, 0.6676, 0.5895], ["C", 0.8346, 0.0035, 0.5888], ["C", 0.666, 0.172, 0.5907], ["C", 0.8363, 0.4999, 0.5906], ["C", 0.9991, 0.8341, 0.591], ["C", 0.9991, 0.3337, 0.5891], ["Si", 0.1664, 0.667, 0.5488], ["Si", 0.3334, 0.0002, 0.5488], ["Si", 0.1666, 0.1664, 0.5474], ["Si", 0.3329, 0.5, 0.5477], ["Si", 0.5005, 0.8342, 0.5486], ["Si", 0.4997, 0.3339, 0.5485], ["Si", 0.6674, 0.6667, 0.5481], ["Si", 0.8337, 0.0009, 0.5478], ["Si", 0.6664, 0.168, 0.5487], ["Si", 0.8339, 0.4994, 0.5486], ["Si", 0.9997, 0.8333, 0.5486], ["Si", 0.9993, 0.3332, 0.548], ["C", 0.1667, 0.5, 0.5343], ["C", 0.3333, 0.8333, 0.5343], ["C", 0.1667, 1.0, 0.5343], ["C", 0.3333, 0.3333, 0.5343], ["C", 0.5, 0.6667, 0.5343], ["C", 0.5, 0.1667, 0.5343], ["C", 0.6667, 0.5, 0.5343], ["C", 0.8333, 0.8333, 0.5343], ["C", 0.6667, 1.0, 0.5343], ["C", 0.8333, 0.3333, 0.5343], ["C", 0.0, 0.6667, 0.5343], ["C", 0.0, 0.1667, 0.5343], ["Si", 0.1667, 0.5, 0.4926], ["Si", 0.3333, 0.8333, 0.4926], ["Si", 0.1667, 1.0, 0.4926], ["Si", 0.3333, 0.3333, 0.4926], ["Si", 0.5, 0.6667, 0.4926], ["Si", 0.5, 0.1667, 0.4926], ["Si", 0.6667, 0.5, 0.4926], ["Si", 0.8333, 0.8333, 0.4926], ["Si", 0.6667, 1.0, 0.4926], ["Si", 0.8333, 0.3333, 0.4926], ["Si", 0.0, 0.6667, 0.4926], ["Si", 0.0, 0.1667, 0.4926], ["C", 0.1667, 0.6667, 0.4787], ["C", 0.3333, 0.0, 0.4787], ["C", 0.1667, 0.1667, 0.4787], ["C", 0.3333, 0.5, 0.4787], ["C", 0.5, 0.8333, 0.4787], ["C", 0.5, 0.3333, 0.4787], ["C", 0.6667, 0.6667, 0.4787], ["C", 0.8333, 0.0, 0.4787], ["C", 0.6667, 0.1667, 0.4787], ["C", 0.8333, 0.5, 0.4787], ["C", 0.0, 0.8333, 0.4787], ["C", 0.0, 0.3333, 0.4787], ["Si", 0.1667, 0.6667, 0.4371], ["Si", 0.3333, 0.0, 0.4371], ["Si", 0.1667, 0.1667, 0.4371], ["Si", 0.3333, 0.5, 0.4371], ["Si", 0.5, 0.8333, 0.4371], ["Si", 0.5, 0.3333, 0.4371], ["Si", 0.6667, 0.6667, 0.4371], ["Si", 0.8333, 0.0, 0.4371], ["Si", 0.6667, 0.1667, 0.4371], ["Si", 0.8333, 0.5, 0.4371], ["Si", 0.0, 0.8333, 0.4371], ["Si", 0.0, 0.3333, 0.4371], ["C", 1.0, 0.5, 0.4234], ["C", 0.1667, 0.8333, 0.4234], ["C", 0.0, 0.0, 0.4234], ["C", 0.1667, 0.3333, 0.4234], ["C", 0.3333, 0.6667, 0.4234], ["C", 0.3333, 0.1667, 0.4234], ["C", 0.5, 0.5, 0.4234], ["C", 0.6667, 0.8333, 0.4234], ["C", 0.5, 1.0, 0.4234], ["C", 0.6667, 0.3333, 0.4234], ["C", 0.8333, 0.6667, 0.4234], ["C", 0.8333, 0.1667, 0.4234], ["Si", 1.0, 0.5, 0.3817], ["Si", 0.1667, 0.8333, 0.3817], ["Si", 0.0, 0.0, 0.3817], ["Si", 0.1667, 0.3333, 0.3817], ["Si", 0.3333, 0.6667, 0.3817], ["Si", 0.3333, 0.1667, 0.3817], ["Si", 0.5, 0.5, 0.3817], ["Si", 0.6667, 0.8333, 0.3817], ["Si", 0.5, 1.0, 0.3817], ["Si", 0.6667, 0.3333, 0.3817], ["Si", 0.8333, 0.6667, 0.3817], ["Si", 0.8333, 0.1667, 0.3817], ["C", 0.1667, 0.6667, 0.3678], ["C", 0.3333, 0.0, 0.3678], ["C", 0.1667, 0.1667, 0.3678], ["C", 0.3333, 0.5, 0.3678], ["C", 0.5, 0.8333, 0.3678], ["C", 0.5, 0.3333, 0.3678], ["C", 0.6667, 0.6667, 0.3678], ["C", 0.8333, 0.0, 0.3678], ["C", 0.6667, 0.1667, 0.3678], ["C", 0.8333, 0.5, 0.3678], ["C", 0.0, 0.8333, 0.3678], ["C", 0.0, 0.3333, 0.3678], ["H", 0.1667, 0.6667, 0.3443], ["H", 0.3333, 0.0, 0.3443], ["H", 0.1667, 0.1667, 0.3443], ["H", 0.3333, 0.5, 0.3443], ["H", 0.5, 0.8333, 0.3443], ["H", 0.5, 0.3333, 0.3443], ["H", 0.6667, 0.6667, 0.3443], ["H", 0.8333, 0.0, 0.3443], ["H", 0.6667, 0.1667, 0.3443], ["H", 0.8333, 0.5, 0.3443], ["H", 0.0, 0.8333, 0.3443], ["H", 0.0, 0.3333, 0.3443], ["Si", 0.997, 0.4927, 0.9977], ["Si", 0.1654, 0.829, 0.9983], ["Si", 0.0061, 0.0025, 0.9983], ["Si", 0.1679, 0.3298, 0.9994], ["Si", 0.3294, 0.659, 0.0007], ["Si", 0.3343, 0.1657, 0.0017], ["Si", 0.4981, 0.4994, 0.0002], ["Si", 0.6701, 0.8323, 0.0004], ["Si", 0.4987, 0.0, 0.0014], ["Si", 0.6633, 0.3292, 0.9995], ["Si", 0.8279, 0.6642, 0.0007], ["Si", 0.8329, 0.1621, 0.9997], ["C", 0.164, 0.6624, 0.0127], ["C", 0.3302, 0.9955, 0.0144], ["C", 0.1675, 0.1657, 0.0144], ["C", 0.3313, 0.4964, 0.0144], ["C", 0.4995, 0.8306, 0.0121], ["C", 0.5001, 0.3339, 0.0145], ["C", 0.6649, 0.665, 0.0146], ["C", 0.8354, 0.9969, 0.0135], ["C", 0.6668, 0.1642, 0.0142], ["C", 0.8326, 0.4986, 0.0124], ["C", 0.9989, 0.8307, 0.0121], ["C", 0.0007, 0.3307, 0.0131], ["Si", 0.1656, 0.6656, 0.0549], ["Si", 0.3322, 0.9989, 0.0557], ["Si", 0.1665, 0.1667, 0.0556], ["Si", 0.3324, 0.4987, 0.0557], ["Si", 0.5001, 0.8331, 0.0552], ["Si", 0.5001, 0.3338, 0.0556], ["Si", 0.6664, 0.6663, 0.0559], ["Si", 0.8341, 0.9994, 0.0552], ["Si", 0.6668, 0.1664, 0.0555], ["Si", 0.8333, 0.4996, 0.0549], ["Si", 0.9999, 0.833, 0.0548], ["Si", 0.0005, 0.3332, 0.0549], ["C", 0.1667, 0.5, 0.0692], ["C", 0.3333, 0.8333, 0.0692], ["C", 0.1667, 1.0, 0.0692], ["C", 0.3333, 0.3333, 0.0692], ["C", 0.5, 0.6667, 0.0692], ["C", 0.5, 0.1667, 0.0692], ["C", 0.6667, 0.5, 0.0692], ["C", 0.8333, 0.8333, 0.0692], ["C", 0.6667, 1.0, 0.0692], ["C", 0.8333, 0.3333, 0.0692], ["C", 0.0, 0.6667, 0.0692], ["C", 0.0, 0.1667, 0.0692], ["Si", 0.1667, 0.5, 0.1109], ["Si", 0.3333, 0.8333, 0.1109], ["Si", 0.1667, 1.0, 0.1109], ["Si", 0.3333, 0.3333, 0.1109], ["Si", 0.5, 0.6667, 0.1109], ["Si", 0.5, 0.1667, 0.1109], ["Si", 0.6667, 0.5, 0.1109], ["Si", 0.8333, 0.8333, 0.1109], ["Si", 0.6667, 1.0, 0.1109], ["Si", 0.8333, 0.3333, 0.1109], ["Si", 0.0, 0.6667, 0.1109], ["Si", 0.0, 0.1667, 0.1109], ["C", 0.1667, 0.6667, 0.1248], ["C", 0.3333, 0.0, 0.1248], ["C", 0.1667, 0.1667, 0.1248], ["C", 0.3333, 0.5, 0.1248], ["C", 0.5, 0.8333, 0.1248], ["C", 0.5, 0.3333, 0.1248], ["C", 0.6667, 0.6667, 0.1248], ["C", 0.8333, 0.0, 0.1248], ["C", 0.6667, 0.1667, 0.1248], ["C", 0.8333, 0.5, 0.1248], ["C", 0.0, 0.8333, 0.1248], ["C", 0.0, 0.3333, 0.1248], ["Si", 0.1667, 0.6667, 0.1664], ["Si", 0.3333, 0.0, 0.1664], ["Si", 0.1667, 0.1667, 0.1664], ["Si", 0.3333, 0.5, 0.1664], ["Si", 0.5, 0.8333, 0.1664], ["Si", 0.5, 0.3333, 0.1664], ["Si", 0.6667, 0.6667, 0.1664], ["Si", 0.8333, 0.0, 0.1664], ["Si", 0.6667, 0.1667, 0.1664], ["Si", 0.8333, 0.5, 0.1664], ["Si", 0.0, 0.8333, 0.1664], ["Si", 0.0, 0.3333, 0.1664], ["C", 1.0, 0.5, 0.1801], ["C", 0.1667, 0.8333, 0.1801], ["C", 0.0, 0.0, 0.1801], ["C", 0.1667, 0.3333, 0.1801], ["C", 0.3333, 0.6667, 0.1801], ["C", 0.3333, 0.1667, 0.1801], ["C", 0.5, 0.5, 0.1801], ["C", 0.6667, 0.8333, 0.1801], ["C", 0.5, 1.0, 0.1801], ["C", 0.6667, 0.3333, 0.1801], ["C", 0.8333, 0.6667, 0.1801], ["C", 0.8333, 0.1667, 0.1801], ["Si", 1.0, 0.5, 0.2218], ["Si", 0.1667, 0.8333, 0.2218], ["Si", 0.0, 0.0, 0.2218], ["Si", 0.1667, 0.3333, 0.2218], ["Si", 0.3333, 0.6667, 0.2218], ["Si", 0.3333, 0.1667, 0.2218], ["Si", 0.5, 0.5, 0.2218], ["Si", 0.6667, 0.8333, 0.2218], ["Si", 0.5, 1.0, 0.2218], ["Si", 0.6667, 0.3333, 0.2218], ["Si", 0.8333, 0.6667, 0.2218], ["Si", 0.8333, 0.1667, 0.2218], ["C", 0.1667, 0.6667, 0.2357], ["C", 0.3333, 0.0, 0.2357], ["C", 0.1667, 0.1667, 0.2357], ["C", 0.3333, 0.5, 0.2357], ["C", 0.5, 0.8333, 0.2357], ["C", 0.5, 0.3333, 0.2357], ["C", 0.6667, 0.6667, 0.2357], ["C", 0.8333, 0.0, 0.2357], ["C", 0.6667, 0.1667, 0.2357], ["C", 0.8333, 0.5, 0.2357], ["C", 0.0, 0.8333, 0.2357], ["C", 0.0, 0.3333, 0.2357], ["H", 0.1667, 0.6667, 0.2592], ["H", 0.3333, 0.0, 0.2592], ["H", 0.1667, 0.1667, 0.2592], ["H", 0.3333, 0.5, 0.2592], ["H", 0.5, 0.8333, 0.2592], ["H", 0.5, 0.3333, 0.2592], ["H", 0.6667, 0.6667, 0.2592], ["H", 0.8333, 0.0, 0.2592], ["H", 0.6667, 0.1667, 0.2592], ["H", 0.8333, 0.5, 0.2592], ["H", 0.0, 0.8333, 0.2592], ["H", 0.0, 0.3333, 0.2592], ["O", 0.8041, 0.959, 0.6968], ["Mg", 0.5165, 0.2622, 0.8521], ["Mg", 0.4395, 0.1216, 0.6656], ["N", 0.8491, 0.0964, 0.749], ["O", 0.1086, 0.0683, 0.8586], ["O", 0.6516, 0.6624, 0.788], ["O", 0.6919, 0.8444, 0.6385], ["Si", 0.4961, 0.1686, 0.9514], ["O", 0.9264, 0.3691, 0.7986], ["O", 0.2142, 0.1632, 0.9127], ["O", 0.2963, 0.968, 0.6918], ["N", 0.3404, 0.166, 0.9636], ["N", 0.6569, 0.6769, 0.9102], ["O", 0.5001, 0.5358, 0.6388], ["N", 0.3392, 0.0539, 0.8692], ["O", 0.5696, 0.9222, 0.7275], ["N", 0.6479, 0.3151, 0.9624], ["O", 0.8381, 0.1507, 0.9646], ["Mg", 0.0101, 0.8288, 0.9378], ["O", 0.1046, 0.6896, 0.6895], ["Mg", 0.9637, 0.3018, 0.9366], ["O", 0.1646, 0.8394, 0.6412], ["O", 0.5567, 0.667, 0.7332], ["Si", 0.4526, 0.0255, 0.8899], ["Si", 0.8001, 0.1924, 0.8822], ["O", 0.165, 0.8197, 0.9617], ["Mg", 0.6542, 0.0903, 0.826], ["Si", 0.4368, 0.2913, 0.7316], ["Mg", 0.4574, 0.5179, 0.7679], ["N", 0.3174, 0.7117, 0.7286], ["O", 0.0138, 0.0244, 0.6389], ["N", 0.7187, 0.1551, 0.697], ["Si", 0.8081, 0.6903, 0.7785], ["Mg", 0.9317, 0.04, 0.8735], ["Mg", 0.8195, 0.4858, 0.9431], ["O", 0.0544, 0.3484, 0.711], ["Si", 0.4771, 0.7495, 0.7172], ["Mg", 0.3675, 0.9308, 0.7283], ["O", 0.0098, 0.4811, 0.6412], ["N", 0.816, 0.7295, 0.8532], ["N", 0.8107, 0.4411, 0.6898], ["Mg", 0.8936, 0.3116, 0.6694], ["O", 0.3993, 0.8599, 0.9011], ["N", 0.0053, 0.1678, 0.7986], ["N", 0.8708, 0.1288, 0.9059], ["Mg", 0.4951, 0.4959, 0.8874], ["O", 0.7499, 0.324, 0.745], ["O", 0.1088, 0.0227, 0.7469], ["Si", 0.8034, 0.4733, 0.884], ["O", 0.9248, 0.8907, 0.9055], ["O", 0.3381, 0.6582, 0.6395], ["Si", 0.839, 0.0497, 0.7847], ["N", 0.4975, 0.5289, 0.9624], ["Mg", 0.3228, 0.4253, 0.8342], ["O", 0.5092, 0.0135, 0.6409], ["Mg", 0.4093, 0.6898, 0.8841], ["O", 0.1951, 0.831, 0.7584], ["O", 0.685, 0.8231, 0.963], ["Si", 0.2528, 0.1498, 0.8782], ["O", 0.9813, 0.4746, 0.9617], ["Si", 0.8959, 0.6479, 0.8349], ["Si", 0.4319, 0.6046, 0.6615], ["Mg", 0.1734, 0.2003, 0.7728], ["O", 0.6309, 0.4111, 0.8807], ["N", 0.3138, 0.1721, 0.6414], ["O", 0.2547, 0.6311, 0.7864], ["Si", 0.207, 0.3504, 0.7049], ["Si", 0.9831, 0.2816, 0.8213], ["O", 0.1535, 0.3097, 0.6372], ["Mg", 0.1003, 0.5647, 0.8147], ["O", 0.1375, 0.4165, 0.8333], ["O", 0.826, 0.5759, 0.8007], ["N", 0.2978, 0.327, 0.7344], ["N", 0.1919, 0.3306, 0.9601], ["Mg", 0.0044, 0.0154, 0.7119], ["O", 0.4272, 0.1752, 0.7564], ["Mg", 0.9487, 0.3347, 0.7496], ["Si", 0.7003, 0.2928, 0.7106], ["Si", 0.7425, 0.0389, 0.7191], ["O", 0.5757, 0.4494, 0.7422], ["O", 0.4828, 0.009, 0.9647], ["O", 0.5159, 0.7582, 0.6818], ["Si", 0.2028, 0.67, 0.7562], ["O", 0.6571, 0.3663, 0.6413], ["Si", 0.4083, 0.1895, 0.7932], ["Mg", 0.9484, 0.6045, 0.7174], ["O", 0.4742, 0.6186, 0.8508], ["Mg", 0.8452, 0.9971, 0.9384], ["O", 0.3593, 0.312, 0.8645], ["O", 0.8274, 0.1626, 0.6393], ["Mg", 0.7427, 0.3626, 0.7878], ["N", 0.0332, 0.0196, 0.9605], ["O", 0.9597, 0.8362, 0.786], ["O", 0.1442, 0.1866, 0.6868], ["Mg", 0.1706, 0.9431, 0.8375], ["O", 0.0714, 0.7313, 0.8304], ["N", 0.6788, 0.5999, 0.6863], ["Si", 0.8175, 0.7283, 0.8917], ["O", 0.0083, 0.8666, 0.6869], ["O", 0.3207, 0.6417, 0.9638], ["Mg", 0.8187, 0.8153, 0.6665], ["Mg", 0.6483, 0.7542, 0.8263], ["O", 0.8274, 0.3464, 0.8995], ["O", 0.8031, 0.6611, 0.9627], ["Mg", 0.1716, 0.5742, 0.6703], ["Si", 0.7397, 0.5088, 0.6647], ["O", 0.3767, 0.3365, 0.7961], ["Si", 0.1433, 0.8456, 0.6769], ["O", 0.0335, 0.5544, 0.75], ["N", 0.8859, 0.6211, 0.906], ["N", 0.3336, 0.5218, 0.9102], ["Si", 0.1292, 0.9303, 0.7723], ["O", 0.8137, 0.6714, 0.742], ["O", 0.6126, 0.0943, 0.8729], ["N", 0.2396, 0.0438, 0.7986], ["O", 0.5197, 0.2516, 0.7047], ["N", 0.6994, 0.9479, 0.8061], ["Mg", 0.3324, 0.8155, 0.9427], ["Si", 0.6517, 0.6651, 0.9465], ["Si", 0.1636, 0.1725, 0.6512], ["Si", 0.6582, 0.599, 0.7218], ["N", 0.8582, 0.1966, 0.8481], ["O", 0.489, 0.1347, 0.9173], ["O", 0.8314, 0.6487, 0.6407], ["N", 0.3077, 0.4931, 0.6844], ["Si", 0.3336, 0.5012, 0.9454], ["Mg", 0.668, 0.9931, 0.6607], ["O", 0.8675, 0.4962, 0.8506], ["Si", 0.1927, 0.1679, 0.9481], ["N", 0.5591, 0.2183, 0.8114]]}, "definitions": "The barrier for holes is the channel's valence edge less the insulator's, and that for electrons is the insulator's conduction edge less the channel's. By our own rule, the glass's valence edge passes over one filled level for every 20 anions, which in oxides usually puts it 0.2 to 0.7 eV under the highest, and with nitrogen can put it further. Its conduction edge passes over up to as many empty levels that are spread over fewer than ten atoms.", "run_times": ["r²SCAN and HSE06 on the channel's crystal (8 atoms): 8 s on 16 vCPUs (Intel Xeon).", "melt, quench and vibrations of the glass with PET-MAD, 6 runs (129 atoms): 1,989 to 4,084 s each on 4 vCPUs (AMD EPYC).", "r²SCAN relaxation of the glass in the DFT code, 6 runs (129 atoms): 101 to 520 s each on 16 vCPUs (AMD EPYC, Intel Xeon).", "levels of the glass in the DFT code, once with HSE06 and twice with dielectric-dependent PBE0, 6 runs (129 atoms): 189 to 385 s each on 16 vCPUs (AMD EPYC, Intel Xeon).", "melt and quench of the insulator on the channel with PET-MAD, 10 runs (298 atoms): 1,140 to 3,279 s each on 16 vCPUs (AMD EPYC).", "r²SCAN relaxation of the stack in the DFT code, 10 runs (394 atoms): 217 to 723 s each on 16 vCPUs (AMD EPYC)."]}